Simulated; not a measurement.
{"formula": "Ti3Nb3Au2", "space_group": "R32", "property": "Mössbauer parameters", "of": {"nucleus": "197Au"}, "method": {"name": "r²SCAN", "program": "dft", "known_error": "Those of linear gold(I) were 11 to 38% too small, and those of square-planar gold(III) up to 1.9 mm/s off, most of all where the measured one is near zero."}, "notes": ["Spin–orbit coupling is left out, which can move the gradients at and beside Au. In our tests it moved some heavy elements' by next to nothing, and Bi's in Bi₂Se₃ by over half.", "The line was fitted to shifts from −1.47 to +2.45 mm/s, so one outside that range may be further off."], "structure": {"cell": {"a": 7.263, "c": 8.964}, "sites": [["Ti", "9d", 0.2527, 0, 0], ["Nb", "9e", 0.7559, 0, 0.5], ["Au", "6c", 0, 0, 0.24]], "relaxed_in": "r²SCAN", "starting_structure": "a guess, made by putting other elements into another crystal's structure, and relaxing or resizing it with learned potentials"}, "values": {"sites": {"Au": {"isomer_shift_mm_per_s": null, "quadrupole_splitting_mm_per_s": -0.13, "Vzz_1e21_V_per_m2": -1.23, "asymmetry": 0, "Vzz_axis": "along c"}}}, "ground_state": {"method": "r²SCAN", "program": "dft", "energy_above_hull_meV_per_atom": 0, "magnetic_order": "none"}, "notes_on_the_results": {"notes": ["The parameters are for atoms at rest. Velocities are for the γ ray of 77.3 keV. The splitting has the sign of eQVzz, for the ground level's tabulated quadrupole moment Q of +547 mb (Stone, IAEA, INDC(NDS)-0833, 2021).", "At Au the isomer shift comes out as +5.55 mm/s.", "By Löwdin's projections in the DFT code, Au's d orbitals hold 9.42 electrons, and dxy + dx²−y² − (dxz + dyz)/2 − dz² is −0.01, with z along the axis of Vzz. These counts move charge from anions to cations, so they compare only between sites with like neighbours, and to about 0.03 electron. A positive imbalance makes Vzz more positive, but uneven p orbitals, which aren't counted, often outweigh it.", "The isomer shift is against a source in Pt, from the density at the nucleus by a straight line that is fitted to the measured shifts of 12 sites. It misses those by nearly a fifth of their range, so the shift isn't given as a value."]}, "run_times": {"this_property": ["r²SCAN single point with electric field gradients (8 atoms, 2,916 k-points): 93 s on 4 vCPUs (Intel Xeon).", "r²SCAN single point with electric field gradients on a coarser k-mesh as a check (8 atoms, 1,372 k-points): 84 s on 4 vCPUs (Intel Xeon).", "r²SCAN single point (8 atoms, 686 k-points): 35 s on 4 vCPUs (AMD EPYC).", "Together these used 14 vCPU-minutes."]}}